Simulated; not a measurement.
{"formula": "Fe2Pd8Al", "space_group": "C2/m", "property": "electric field gradients and quadrupole couplings", "method": {"name": "r²SCAN", "program": "our DFT code", "known_error": "In our tests on 74 crystals, none a known magnet or with a U, 83 quadrupole couplings lay typically 10% from the measured ones, but small ones can be far off, and in four salts with nearly degenerate d orbitals Fe's Mössbauer splittings were mostly 1.6 to 3 times too large."}, "notes": ["The gradients are for atoms at rest. Vzz is the tensor's principal value of largest size. A coupling is the size of eQVzz/h, for the isotope's tabulated quadrupole moment Q (Stone, IAEA, INDC(NDS)-0833, 2021). A site's number counts its element's sites in the structure's order.", "The gradients are those of the magnetic state, whose order, uneven filling of the orbitals or slight distortion can give a site a gradient or an asymmetry that the structure's symmetry forbids. Where it makes a site's atoms differ, the largest is given. An NQR line leaves out the hyperfine field of that order, which would split it.", "The remaining notes are on the crystal's structure and ground state.", "r²SCAN puts the magnetic metals Cr, Fe and Co too low in energy beside many of their compounds, so one that has been made can seem unstable, most of all where that element is among its competing phases.", "r²SCAN can give a metal moments that are too large, or that the real one lacks, and can choose the wrong order."], "caution": "Some of these results are doubtful; see the notes after them.", "values": {"sites": {"Fe": {"Vzz_1e21_V_per_m2": -1.51, "asymmetry": 0.87}, "Pd1": {"Vzz_1e21_V_per_m2": 2.49, "asymmetry": 0.13, "isotope": "105Pd", "quadrupole_coupling_size_MHz": 39.8, "highest_NQR_line_MHz": 11.9}, "Pd2": {"Vzz_1e21_V_per_m2": 2.32, "asymmetry": 0.74, "isotope": "105Pd", "quadrupole_coupling_size_MHz": 37.0, "highest_NQR_line_MHz": 10.2}, "Pd3": {"Vzz_1e21_V_per_m2": -4.27, "asymmetry": 0.95, "isotope": "105Pd", "quadrupole_coupling_size_MHz": 68.2, "highest_NQR_line_MHz": 18.2}, "Pd4": {"Vzz_1e21_V_per_m2": 3.95, "asymmetry": 0.81, "isotope": "105Pd", "quadrupole_coupling_size_MHz": 63.1, "highest_NQR_line_MHz": 17.2}, "Al": {"Vzz_1e21_V_per_m2": -1.1, "asymmetry": 0.06, "Vzz_axis": "at 18° to its shortest bond (to Pd)", "isotope": "27Al", "quadrupole_coupling_size_MHz": 3.9, "highest_NQR_line_MHz": 1.17}}}, "structure": {"cell": {"a": 13.69, "b": 3.982, "c": 6.039, "beta": 105.45}, "sites": [["Fe", "4i", 0.2785, 0, 0.3499], ["Pd", "4i", 0.0986, 0, 0.4596], ["Pd", "4i", 0.1777, 0, 0.9229], ["Pd", "4i", 0.3514, 0, 0.7936], ["Pd", "4i", 0.4579, 0, 0.2612], ["Al", "2a", 0, 0, 0]], "relaxed_in": "r²SCAN", "starting_structure": "a calculated one from the Alexandria database"}, "ground_state": {"method": "r²SCAN", "program": "our DFT code", "energy_above_hull_meV_per_atom": 29, "magnetic_order": "ferromagnetic"}, "notes_on_the_results": {"notes": ["By Löwdin's projections, Al's p orbital along the axis of Vzz holds 0.76 electrons, and the two across it 0.72 each on average. These counts move charge from anions to cations, so they compare only between sites with like neighbours, and to about 0.03 electron. In our tests an imbalance of under 0.2 electron followed the gradient poorly.", "The gradient at Pd1, Pd2, Pd3 and Pd4 is what is left of large parts that cancel. In our repeats of gradients over 0.3 × 10²¹ V/m² that passed our other checks, our DFT code's and VASP's sizes differed by over a quarter at 3 of 36 sites of Pd and 12 of 55 of Pt.", "At Fe, Pd1, Pd2, Pd3 and Pd4, a coarser mesh of k-points may change the gradient by up to a quarter, or by 0.04 × 10²¹ V/m² where it is small.", "Where the asymmetry is near 1, Vzz's sign and axis say little."]}, "run_times": {"this_property": ["Our DFT code, r²SCAN single point with electric field gradients, 2 runs (11 atoms, spin-polarised): 60 s (600 k-points) and 1.8 min (1,280 k-points) on 16 vCPUs (AMD EPYC).", "Our DFT code, r²SCAN single point (11 atoms, 640 k-points, spin-polarised): 80 s on 16 vCPUs (AMD EPYC).", "Together these used 66 vCPU-minutes."]}}